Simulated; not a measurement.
{"formula": "Au2GaSn", "space_group": "Pmmn", "property": "Mössbauer parameters", "of": {"nucleus": "197Au"}, "method": {"name": "r²SCAN", "program": "dft", "known_error": "Those of linear gold(I) were 11 to 38% too small, and those of square-planar gold(III) up to 1.9 mm/s off, most of all where the measured one is near zero."}, "notes": ["Spin–orbit coupling is left out, which can move the gradients at and beside Au and Sn. In our tests it moved some heavy elements' by next to nothing, and Bi's in Bi₂Se₃ by over half.", "The line was fitted to shifts from −1.47 to +2.45 mm/s, so one outside that range may be further off."], "values": {"sites": {"Au": {"isomer_shift_mm_per_s": null, "quadrupole_splitting_mm_per_s": -1.4, "Vzz_1e21_V_per_m2": -13.2, "asymmetry": 0.08, "Vzz_axis": "along b (towards a neighbouring Au)"}}}, "structure": {"origin_choice": 2, "cell": {"a": 4.12, "b": 5.641, "c": 7.146}, "sites": [["Au", "4e", 0.25, 0.5038, 0.2289], ["Ga", "2a", 0.25, 0.25, 0.9169], ["Sn", "2b", 0.25, 0.75, 0.5845]], "relaxed_in": "r²SCAN", "starting_structure": "a calculated one from the Alexandria database"}, "ground_state": {"method": "r²SCAN", "program": "dft", "energy_above_hull_meV_per_atom": 23, "magnetic_order": "none"}, "notes_on_the_results": {"notes": ["The parameters are for atoms at rest. Velocities are for the γ ray of 77.3 keV. The splitting has the sign of eQVzz, for the ground level's tabulated quadrupole moment Q of +547 mb (Stone, IAEA, INDC(NDS)-0833, 2021).", "At Au the isomer shift comes out as +2.77 mm/s.", "By Löwdin's projections in the DFT code, Au's d orbitals hold 9.59 electrons, and dxy + dx²−y² − (dxz + dyz)/2 − dz² is 0.00, with z along the axis of Vzz. These counts move charge from anions to cations, so they compare only between sites with like neighbours, and to about 0.03 electron. A positive imbalance makes Vzz more positive, but uneven p orbitals, which aren't counted, often outweigh it.", "The isomer shift is against a source in Pt, from the density at the nucleus by a straight line that is fitted to the measured shifts of 12 sites. It misses those by nearly a fifth of their range, so the shift isn't given as a value."]}, "run_times": {"this_property": ["r²SCAN single point with electric field gradients (8 atoms, 2,240 k-points): 82 s on 4 vCPUs (Intel Xeon).", "r²SCAN single point with electric field gradients on a coarser k-mesh as a check (8 atoms, 1,056 k-points): 93 s on 4 vCPUs (Intel Xeon).", "r²SCAN single point (8 atoms, 540 k-points): 31 s on 4 vCPUs (AMD EPYC).", "Together these used 14 vCPU-minutes."]}}